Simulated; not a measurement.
{"formula": "Hg2CdS3", "space_group": "Cc", "property": "surface energy and band edges", "of": {"face": "(1 1 0)", "terminations": ["Hg, with S at 0.26 Å and Cd at 0.99 Å beneath it as cut", "S, with Hg at 0.26 Å, S at 1.02 Å, Hg at 1.25 Å, S at 2.02 Å, Hg at 2.25 Å, S at 2.99 Å and Cd at 3.25 Å beneath it as cut"]}, "method": {"name": "r²SCAN+rVV10 on a slab", "program": "dft"}, "notes": ["The cut breaks 7.8 Hg–S (2.55 Å) and 2.0 Cd–S (2.53 Å) bonds per nm², for the two new faces together.", "The slab's two sides differ, so its energy and stress are their means, and any pair of numbers is in the order of the terminations.", "The slab is bare and stoichiometric. A learned potential (PET-OMat) chose its cut.", "The values leave out spin–orbit coupling."], "caution": "Some of these results are doubtful; see the notes after them.", "structure": {"cell": {"a": 7.2, "b": 12.468, "c": 7.207, "beta": 109.52}, "sites": [["Hg", "4a", 0.0004, 0.0831, -0.0008], ["Hg", "4a", 0, 0.2507, 0.5], ["Cd", "4a", 0.4993, 0.0834, 0.4988], ["S", "4a", 0.3727, 0.4163, 0.1234], ["S", "4a", 0.3766, 0.0818, 0.1264], ["S", "4a", 0.3762, 0.249, 0.624]], "relaxed_in": "r²SCAN+rVV10", "starting_structure": "a calculated one from the Alexandria database", "slab": {"atoms": 36, "thickness_A": 17.9, "surface_cell": {"a": 7.2, "b": 7.21, "gamma": 80.4}}}, "values": {"mean_surface_energy_J_per_m2": null, "ionisation_energy_eV": null, "electron_affinity_eV": null}, "ground_state": {"method": "r²SCAN+rVV10", "program": "dft", "energy_above_hull_meV_per_atom": 32, "magnetic_order": "none"}, "notes_on_the_results": {"notes": ["As cut, the slab seems to have an electric field inside, from a polar cut or from charge that passes between its sides, and it wasn't relaxed. Another termination of this face needn't have one. Such a field tilts a slab's levels, and makes its energy depend on its thickness. So its figures are unreliable, and none is given as a value.", "The remaining notes are on the crystal's structure and ground state.", "In r²SCAN+rVV10, a gap as narrow as this crystal's is often half the real one, or less."], "on_the_method": {"known_error": "None applies, since it gives no value."}}, "run_times": {"this_property": ["The learned potential PET-OMat, first guess at the structure, which DFT may not use (12 atoms): 15 s on 4 vCPUs (AMD EPYC).", "The learned potential PET-OMat, screening and relaxations of candidate slabs, 4 runs (at most 128 atoms): from 53 s (1 face) to 6.0 min (15 faces) on 16 vCPUs, summing to 8.8 min.", "r²SCAN+rVV10 single point, 20 runs: from 16 s (12 atoms, 153 k-points) to 4.1 min (36 atoms, 64 k-points, cell with vacuum) on 16 vCPUs (AMD EPYC), summing to 29 min.", "r²SCAN+rVV10 single point, 2 runs (12 atoms, 96 k-points): 46 to 66 s each on 4 vCPUs.", "r²SCAN+rVV10 relaxation in a fixed cell, 7 runs (cell with vacuum): from 33 s (24 atoms, 16 k-points, 4 steps) to 4.5 min (96 atoms, 8 k-points, 7 steps) on 16 vCPUs (AMD EPYC), summing to 13 min.", "r²SCAN+rVV10 single point with band energies, 3 runs (cell with vacuum): from 88 s (36 atoms, 16 k-points, bands at 20 k-points) to 7.2 min (96 atoms, 9 k-points, bands at 14 k-points) on 16 vCPUs (AMD EPYC), summing to 14 min.", "r²SCAN+rVV10 single point with band energies, 2 runs (12 atoms, bands at 1 k-point): 24 s (4×4×4 k-mesh) and 26 s (63 k-points) on 4 vCPUs (AMD EPYC).", "HSE06 single point (12 atoms, 63 k-points): 34 s on 16 vCPUs (AMD EPYC).", "HSE06 single point, 2 runs (cell with vacuum): 11 min (24 atoms, 9 k-points) and 58 min (60 atoms, 3 k-points) on 16 vCPUs (AMD EPYC).", "HSE06 single point (60 atoms, 4 k-points, cell with vacuum): 77 min on 32 vCPUs (AMD EPYC).", "Together these used 77 vCPU-hours.", "These runs were for 6 cuts of its faces together."]}}